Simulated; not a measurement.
{"formula": "Fe4AlGe", "space_group": "Pmc2_1", "property": "Bader charges", "method": {"name": "r²SCAN, with Bader's analysis of the density", "program": "our DFT code", "known_error": "In our tests on over 100 crystals, our DFT code's and VASP's mean charges of an element differed by 0.01 e in the median, and by about 0.3 e at most, in perchlorates, where our DFT code's match a calculation with all the electrons."}, "notes": ["Sites are numbered by element in the order of the structure's list, and are given only where an element's atoms differ by 0.05 e or more.", "A Bader charge is not an oxidation state: in a salt it's usually smaller, and in an alloy it also counts how the atoms share the space.", "Our own script averages the atoms' charges, and gives any maximum of the density on a bond between two like atoms of a non-metal or metalloid to those atoms.", "Electrons between the atoms, as in an electride, count as an atom's unless the density has a maximum there.", "The remaining notes are on the crystal's structure and ground state.", "r²SCAN puts the magnetic metals Cr, Fe and Co too low in energy beside many of their compounds, so one that has been made can seem unstable, most of all where that element is among its competing phases.", "r²SCAN can give a metal moments that are too large, or that the real one lacks, and can choose the wrong order."], "structure": {"cell": {"a": 4.053, "b": 7.29, "c": 5.039}, "sites": [["Fe", "2a", 0, 0.0151, 0], ["Fe", "2a", 0, 0.341, 0.1414], ["Fe", "2b", 0.5, 0.1519, 0.7954], ["Fe", "2b", 0.5, 0.4815, 0.9372], ["Al", "2a", 0, 0.3265, 0.6511], ["Ge", "2b", 0.5, 0.1825, 0.2925]], "relaxed_in": "r²SCAN", "starting_structure": "a guess, made by putting other elements into another crystal's structure, and relaxing or resizing it with learned potentials"}, "values": {"mean_charges_e": {"Fe": -0.25, "Al": 1.49, "Ge": -0.49}, "charges_of_unlike_sites_e": {"Fe1": 0.06, "Fe2": -0.63, "Fe3": -0.34, "Fe4": -0.08}, "mean_basin_volumes_Å3": {"Fe": 12.9, "Al": 7.4, "Ge": 15.4}}, "ground_state": {"method": "r²SCAN", "program": "our DFT code", "energy_above_hull_meV_per_atom": 49, "magnetic_order": "ferromagnetic"}, "run_times": {"this_property": ["Our DFT code, r²SCAN single point with Bader charges (12 atoms, 630 k-points, spin-polarised): 1.7 min on 16 vCPUs (AMD EPYC)."]}}